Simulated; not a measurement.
{"molecule": "Fe(iPr-amd)", "what": "The cross section and rate for the ionisation of (N,N'-diisopropylacetamidinato)iron by electrons, with its polarisability, in the gas", "formula": "C8H17FeN2", "ligands": {"iPr-amd": "N,N'-diisopropylacetamidinato"}, "about": "Each species is calculated as one molecule in vacuum, in its lowest form found. Molecules are chosen to fill series, and some have never been made.", "series": ["The ions of M(iPr-amd), in the gas", "The ions of FeX, in the gas"], "method": {"structure": "The lowest form found of the neutral, a sextet, from starts that the learned potential OrbMol-v2 proposed. It was relaxed in ωB97X-D3(BJ), in PySCF.", "cross_section": "The binary-encounter-Bethe (BEB) model of Kim and Rudd (Phys. Rev. A 50, 3954), a formula with no fitted constant, on the binding and kinetic energies of Hartree–Fock orbitals from PySCF 2.15.1. Those are in def2-TZVP. The level with the largest share (99%) of the orbital that ωB97X-D3(BJ)'s ion lacks is moved to ωB97M-V's vertical ionisation energy, as is any that lies above that, and the others keep Hartree–Fock's energies, which are often too deep. The rates depend strongly on those levels, so they're rougher than the peak. It's the total over all the ions that a collision gives, but leaves out excitation followed by autoionisation. Orbitals of like energies are listed together. Atoms beyond Ne have that basis uncontracted, and SBKJC core potentials, after Huo and Kim (Chem. Phys. Lett. 319, 576). Ionisation from those cores is left out.", "on_G₀W₀'s_levels": "The same sum, on ωB97X-D3(BJ)'s orbitals in that basis, with their binding energies from PySCF's G₀W₀ (density-fitted, by analytic continuation), and with no level moved. Each estimates a band of the photoelectron spectrum, without spin–orbit coupling, though beyond about 20 eV a real band often breaks up into satellites. Levels that DFT puts deeper than 40 eV only keep DFT's energies, and are marked so. A level's make-up is Löwdin's, in the free atoms' orbitals. Each spin has levels of its own, which only roughly stand for the ion's multiplets.", "dipole_and_polarisability": "ωB97M-V without its VV10 term, in PySCF, with all electrons in x2c-TZVPPall and diffuse functions. The polarisability is the electronic part alone, from the dipole in small static fields."}, "checks_against_measurements": ["On 1 measured peak cross section of a transition metal's compound, BEB on Hartree–Fock's levels is off by 0.30 Å² (2.0%), but that is too few to judge. BEB on G₀W₀'s levels is off by 9.7%.", "The rates, and the cross sections away from the peak, aren't checked.", "On 23 measured first photoelectron bands of transition metals' compounds (mostly closed shells), G₀W₀ is off by a mean of 0.25 eV (2.6%) and at most 0.7 eV, which passes the limit of 5% that was set beforehand. Their deeper levels aren't checked.", "On 16 measured polarisabilities (of hydrides, halides, three metallocenes and OsO4), ωB97M-V is off by a mean of 0.31 Å³ (3.6%), which passes the limit of 6% that was set beforehand, as do its trends. It had no case like this one, so this counts as unchecked."], "doubts": ["Some of these results are doubtful; see the notes after them."], "vertical_ionisation_energy_eV": {"ωB97M-V": 5.88, "PBE0-D3(BJ)": 5.97, "r²SCAN-D4": 5.95, "B2GP-PLYP-D3(BJ)": 6.0}, "Hartree–Fock_orbitals_[binding_eV,kinetic_eV,electrons]": [[6.5, 15.6, 1, "moved to the ionisation energy"], [8.5, 46.8, 2], [10.8, 103.2, 1], [11.2, 59.8, 1], [11.8, 42.7, 2], [12.1, 112.1, 1], [12.2, 38.0, 2], [13.0, 38.4, 2], [13.3, 33.5, 4], [13.6, 32.6, 2], [13.9, 36.3, 2], [14.5, 28.9, 6], [15.1, 29.5, 2], [15.4, 29.1, 1], [15.6, 32.3, 2], [15.8, 27.4, 1], [16.0, 176.0, 1], [16.3, 28.5, 3], [16.5, 32.6, 1], [16.6, 44.8, 1], [16.8, 26.9, 1], [17.3, 116.8, 1], [17.4, 187.5, 1], [17.8, 33.3, 1], [17.8, 160.9, 1], [18.1, 108.3, 1], [18.4, 30.5, 1], [18.6, 122.9, 1], [18.9, 109.9, 1], [19.4, 38.2, 2], [21.0, 38.3, 1], [21.0, 42.2, 1], [22.7, 40.0, 2], [25.2, 34.9, 4], [27.0, 37.1, 2], [27.1, 42.6, 2], [28.8, 37.6, 2], [31.6, 46.5, 2], [34.4, 48.4, 2], [67.3, 102.9, 2], [68.7, 102.5, 1], [80.0, 105.2, 2], [81.7, 106.0, 1], [109.3, 55.8, 1], [120.1, 56.9, 1], [305.9, 435.9, 16], [422.3, 601.8, 4]], "BEB_cross_section_Å²": {"8 eV": 0.769, "10 eV": 1.59, "12 eV": 2.4, "15 eV": 4.47, "20 eV": 9.89, "30 eV": 18.2, "50 eV": 25.4, "70 eV": 27.1, "100 eV": 26.6, "200 eV": 21.5, "500 eV": 12.9, "1000 eV": 7.92}, "its_peak": {"eV": 77, "Å²": 27.2}, "BEB_rate_coefficient_for_Maxwellian_electrons_m³_per_s": {"kT = 2 eV": {"value": 2e-15, "with_the_methods'_highest_and_lowest_ionisation_energies": [1.9e-15, 2e-15]}, "kT = 3 eV": {"value": 9.1e-15, "with_the_methods'_highest_and_lowest_ionisation_energies": [8.7e-15, 9.1e-15]}, "kT = 5 eV": {"value": 4.2e-14, "with_the_methods'_highest_and_lowest_ionisation_energies": [4.1e-14, 4.2e-14]}, "kT = 10 eV": {"value": 1.9e-13, "with_the_methods'_highest_and_lowest_ionisation_energies": [1.9e-13, 1.9e-13]}}, "on_G₀W₀'s_levels": {"G₀W₀_levels_[binding_eV,kinetic_eV,electrons,make-up]": [[6.2, 19.2, 1, "67% Fe 4s"], [7.8, 51.0, 2, "83% N 2p"], [8.2, 163.0, 1, "86% Fe 3d"], [9.6, 90.4, 1, "51% N 2p, 20% Fe 3d"], [10.4, 54.8, 1, "43% N 2p, 25% C 2p"], [10.5, 78.8, 1, "33% N 2p, 23% Fe 3d"], [10.7, 47.6, 1, "43% N 2p, 21% C 2p"], [11.1, 57.7, 1, "52% C 2p, 22% N 2p"], [11.3, 37.2, 1, "62% C 2p, 20% N 2p"], [11.7, 134.5, 1, "64% Fe 3d, 20% C 2p"], [12.1, 41.9, 2, "59% C 2p, 24% H 1s"], [12.5, 38.6, 1, "61% C 2p, 30% H 1s"], [12.5, 57.1, 1, "45% C 2p, 23% H 1s"], [12.5, 69.5, 1, "44% C 2p, 25% H 1s"], [12.5, 180.9, 1, "90% Fe 3d"], [12.6, 32.7, 3, "56% C 2p, 31% H 1s"], [12.8, 47.2, 1, "46% C 2p, 29% H 1s"], [12.9, 36.5, 1, "44% C 2p, 32% H 1s"], [12.9, 151.3, 1, "68% Fe 3d"], [13.2, 113.0, 1, "51% Fe 3d, 27% C 2p"], [13.6, 50.8, 1, "51% C 2p, 30% H 1s"], [13.7, 29.4, 3, "57% C 2p, 36% H 1s"], [13.7, 36.0, 1, "55% C 2p, 35% H 1s"], [13.7, 64.2, 1, "44% C 2p, 28% H 1s"], [13.9, 76.9, 1, "42% C 2p, 29% Fe 3d"], [14.0, 67.5, 1, "42% C 2p, 25% H 1s"], [14.3, 30.7, 3, "66% C 2p, 25% H 1s"], [14.7, 28.4, 1, "60% C 2p, 32% H 1s"], [14.8, 48.2, 1, "51% C 2p, 25% H 1s"], [15.1, 32.9, 1, "61% C 2p, 23% H 1s"], [15.3, 28.4, 4, "64% C 2p, 23% H 1s"], [15.5, 32.4, 1, "55% C 2p"], [16.1, 34.3, 1, "59% C 2p"], [16.3, 38.9, 1, "55% C 2p"], [16.8, 31.8, 2, "55% C 2p, 24% N 2p"], [17.4, 36.2, 2, "45% C 2p"], [18.8, 39.8, 2, "30% C 2p, 28% H 1s"], [20.2, 40.8, 2, "30% C 2s, 23% N 2p"], [22.3, 35.8, 4, "48% C 2s, 33% H 1s"], [23.5, 38.5, 2, "42% C 2s, 26% H 1s"], [23.5, 43.3, 2, "38% C 2s, 23% C 2p"], [25.0, 38.7, 2, "59% C 2s"], [26.8, 46.9, 2, "34% N 2s, 30% C 2s"], [29.0, 49.1, 2, "40% N 2s, 35% C 2s"], [61.1, 102.8, 3, "100% Fe 3p", "DFT's"], [66.4, 104.7, 2, "100% Fe 3p", "DFT's"], [67.7, 105.1, 1, "100% Fe 3p", "DFT's"], [96.7, 55.7, 1, "99% Fe 3s", "DFT's"], [102.1, 56.5, 1, "99% Fe 3s", "DFT's"], [279.9, 435.5, 16, "99% C 1s", "DFT's"], [391.4, 601.3, 4, "100% N 1s", "DFT's"]], "BEB_cross_section_Å²": {"8 eV": 0.54, "10 eV": 1.47, "12 eV": 2.55, "15 eV": 5.44, "20 eV": 11.8, "30 eV": 21.2, "50 eV": 29.0, "70 eV": 30.7, "100 eV": 30.1, "200 eV": 24.4, "500 eV": 14.6, "1000 eV": 8.95}, "its_peak": {"eV": 76, "Å²": 30.8}, "BEB_rate_coefficient_for_Maxwellian_electrons_m³_per_s": {"kT = 2 eV": 1.9e-15, "kT = 3 eV": 9.6e-15, "kT = 5 eV": 4.8e-14, "kT = 10 eV": 2.2e-13}, "agreement": "Its first level, at 6.22 eV, is 6% above ωB97M-V's vertical ionisation energy. Its peak is 13% above that on Hartree–Fock's levels, and its rate at kT = 3 eV is 6% above theirs."}, "in_ωB97M-V": {"dipole_moment_D": 3.49, "mean_polarisability_Å³": 24.3}, "atoms_in_ωB97X-D3(BJ)_Å": "Fe 0.000 0.000 0.000; C -0.307 3.254 -1.651; C 1.114 2.912 -1.207; C 1.571 3.819 -0.060; N 1.149 1.514 -0.816; C 2.241 0.761 -0.757; C 3.616 1.208 -1.191; N 1.999 -0.445 -0.252; C 2.980 -1.511 -0.163; C 2.671 -2.362 1.068; C 2.980 -2.361 -1.438; H -0.619 2.607 -2.484; H -1.013 3.101 -0.818; H -0.380 4.305 -1.975; H 1.783 3.077 -2.073; H 2.603 3.585 0.246; H 0.919 3.673 0.816; H 1.532 4.882 -0.350; H 4.062 0.469 -1.872; H 4.273 1.288 -0.311; H 3.591 2.181 -1.694; H 3.991 -1.081 -0.031; H 3.396 -3.184 1.177; H 1.663 -2.801 0.981; H 2.695 -1.747 1.981; H 3.722 -3.173 -1.379; H 3.207 -1.749 -2.325; H 1.984 -2.810 -1.588", "notes_on_the_results": {"doubts": ["The quartet of Fe(iPr-amd) lies too close to its sextet to be sure of its spin."]}, "run_times": ["ωB97X-D3(BJ) relaxations of a neutral species, with its vibrations, and its single points in four functionals and with spin–orbit coupling, and its ions at that structure, its Hartree–Fock orbitals and its dipole in small fields, in PySCF (28 atoms): 5,055 s on 16 vCPUs (AMD EPYC).", "ωB97X-D3(BJ) single points of a neutral and its cation, with the neutral's Hartree–Fock orbitals and G0W0 levels, in PySCF (28 atoms): 719 s on 16 vCPUs (Intel Xeon)."]}